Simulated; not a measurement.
{"material": "amorphous Si₀.₆Ti₀.₄O₁.₇₁N₀.₁₉ on 4H-SiC", "family": "amorphous insulators on GaN and silicon carbide", "design": {"channel": "4H-SiC", "host": "Si", "guest": "Ti", "share": 0.4, "nitrogen": 0.1}, "what": "one periodic stack of amorphous Si₀.₆Ti₀.₄O₁.₇₁N₀.₁₉ and 4H-SiC(0001), with two interfaces", "formula": "Ti14C120H24N8O70Si141", "method": "Quenched from the melt with the learned potential PET-MAD, and partly relaxed in r²SCAN with the channel's inner planes held. The barriers use this stack's line-up, HSE06 edges for the channel, and dielectric-dependent PBE0 edges for the vibrating glass. The channel is two mirrored halves, whose backs are capped with hydrogen and face each other across a gap.", "check_against_measurements": {"summary": "Barriers for holes were compared with 18 photoemission values from three groups, mostly of simple oxides on GaN. A change of insulator within one group's values was 0.63 eV off, against 1.03 eV for predicting no change, but among the metal oxides alone it was hardly better than predicting no change. Barriers for electrons failed the same check (1.6 eV off, no better than no change), and oxynitrides, the interface's own dipole and the other properties are unchecked.", "properties": {"barrier for holes": {"bar": "missed, with an error in a change of 0.63 eV, where 0.5 was allowed and predicting no change gives 1.03", "least_change_taken_as_resolved": "0.65 eV"}}, "failed": {"barrier for electrons": "an error in a change of 1.63 eV, against a bar of 0.50 and 1.60 for predicting no change"}}, "known_limit": "Against 12 measured cases on GaN and SiC, ten of this method's conduction edges were within about 0.8 eV, as often high as low. MgO's was about 3 eV too low, and that of an oxide of Al and Ti 1.5 eV too high. So a change in the barrier for electrons between insulators was no better than predicting none.", "caveats": ["By our own rule, a cell is partly crystallised if its cations' strongest Bragg peak is over half a perfect crystal's. Glassy ones have 0.15 to 0.4 of it, and some lie between.", "The hybrid's gaps of these glasses can miss those of real films by about 2 eV either way. Silica's is 9.9 eV against a measured 8.9 (Afanas'ev and Stesmans, 2000), and MgO's barriers on GaN are 2.3 eV for holes and 0.1 for electrons, against a measured 1.2 and 2.8 (Supardan and colleagues, 2019)."], "against_photoemission": "This very pair wasn't compared. In the check's SiO₂ on 4H-SiC, the insulator's conduction edge over the channel's valence edge is 0.13 eV above one group's measured value, and the barrier for holes is 0.88 eV above one group's measured value. Nitrogen moves the valence edge, and this design may miss by another amount.", "quench_ps": 13.8, "partly_crystallised": false, "strongest_bragg_peak_of_the_cations": 0.169, "barriers_ev": {"electrons": 1.301, "holes": 1.571}, "r2scan_gap_at_one_k_point_ev": 1.413, "largest_force_left_ev_angstrom": 0.031, "structure_from_learned_potential": {"lattice_angstrom": [[9.228, 5.328, 0.0], [-9.228, 5.328, 0.0], [0.0, 0.0, 44.451]], "sites_fractional": [["Si", 0.0013, 0.5032, 0.6167], ["Si", 0.1645, 0.8303, 0.619], ["Si", 0.9978, 0.0091, 0.6159], ["Si", 0.1632, 0.3361, 0.6153], ["Si", 0.3306, 0.6679, 0.6171], ["Si", 0.3315, 0.1707, 0.6171], ["Si", 0.497, 0.5015, 0.6172], ["Si", 0.6739, 0.8376, 0.6158], ["Si", 0.5031, 0.0063, 0.617], ["Si", 0.6667, 0.335, 0.6141], ["Si", 0.8282, 0.6627, 0.6159], ["Si", 0.8291, 0.1703, 0.6156], ["C", 0.1664, 0.6694, 0.6019], ["C", 0.3307, 0.0003, 0.6047], ["C", 0.1661, 0.1697, 0.6019], ["C", 0.332, 0.5027, 0.6026], ["C", 0.5014, 0.8353, 0.6045], ["C", 0.4984, 0.3358, 0.6025], ["C", 0.6641, 0.6664, 0.6022], ["C", 0.8331, 0.0057, 0.601], ["C", 0.6647, 0.1678, 0.6002], ["C", 0.8352, 0.5017, 0.6016], ["C", 0.9987, 0.8363, 0.605], ["C", 0.9974, 0.3357, 0.6023], ["Si", 0.1666, 0.6673, 0.5599], ["Si", 0.3326, 0.9997, 0.5608], ["Si", 0.1666, 0.1671, 0.5596], ["Si", 0.3332, 0.5007, 0.56], ["Si", 0.5002, 0.8337, 0.5606], ["Si", 0.4993, 0.3337, 0.5599], ["Si", 0.6658, 0.6661, 0.5598], ["Si", 0.8333, 0.0012, 0.5592], ["Si", 0.6662, 0.1664, 0.559], ["Si", 0.8341, 0.5003, 0.5595], ["Si", 0.0002, 0.8339, 0.5607], ["Si", 0.9993, 0.3338, 0.5598], ["C", 0.1667, 0.5, 0.5458], ["C", 0.3333, 0.8333, 0.5458], ["C", 0.1667, 1.0, 0.5458], ["C", 0.3333, 0.3333, 0.5458], ["C", 0.5, 0.6667, 0.5458], ["C", 0.5, 0.1667, 0.5458], ["C", 0.6667, 0.5, 0.5458], ["C", 0.8333, 0.8333, 0.5458], ["C", 0.6667, 1.0, 0.5458], ["C", 0.8333, 0.3333, 0.5458], ["C", 0.0, 0.6667, 0.5458], ["C", 0.0, 0.1667, 0.5458], ["Si", 0.1667, 0.5, 0.5032], ["Si", 0.3333, 0.8333, 0.5032], ["Si", 0.1667, 1.0, 0.5032], ["Si", 0.3333, 0.3333, 0.5032], ["Si", 0.5, 0.6667, 0.5032], ["Si", 0.5, 0.1667, 0.5032], ["Si", 0.6667, 0.5, 0.5032], ["Si", 0.8333, 0.8333, 0.5032], ["Si", 0.6667, 1.0, 0.5032], ["Si", 0.8333, 0.3333, 0.5032], ["Si", 0.0, 0.6667, 0.5032], ["Si", 0.0, 0.1667, 0.5032], ["C", 0.1667, 0.6667, 0.489], ["C", 0.3333, 0.0, 0.489], ["C", 0.1667, 0.1667, 0.489], ["C", 0.3333, 0.5, 0.489], ["C", 0.5, 0.8333, 0.489], ["C", 0.5, 0.3333, 0.489], ["C", 0.6667, 0.6667, 0.489], ["C", 0.8333, 0.0, 0.489], ["C", 0.6667, 0.1667, 0.489], ["C", 0.8333, 0.5, 0.489], ["C", 0.0, 0.8333, 0.489], ["C", 0.0, 0.3333, 0.489], ["Si", 0.1667, 0.6667, 0.4466], ["Si", 0.3333, 0.0, 0.4466], ["Si", 0.1667, 0.1667, 0.4466], ["Si", 0.3333, 0.5, 0.4466], ["Si", 0.5, 0.8333, 0.4466], ["Si", 0.5, 0.3333, 0.4466], ["Si", 0.6667, 0.6667, 0.4466], ["Si", 0.8333, 0.0, 0.4466], ["Si", 0.6667, 0.1667, 0.4466], ["Si", 0.8333, 0.5, 0.4466], ["Si", 0.0, 0.8333, 0.4466], ["Si", 0.0, 0.3333, 0.4466], ["C", 1.0, 0.5, 0.4325], ["C", 0.1667, 0.8333, 0.4325], ["C", 0.0, 0.0, 0.4325], ["C", 0.1667, 0.3333, 0.4325], ["C", 0.3333, 0.6667, 0.4325], ["C", 0.3333, 0.1667, 0.4325], ["C", 0.5, 0.5, 0.4325], ["C", 0.6667, 0.8333, 0.4325], ["C", 0.5, 1.0, 0.4325], ["C", 0.6667, 0.3333, 0.4325], ["C", 0.8333, 0.6667, 0.4325], ["C", 0.8333, 0.1667, 0.4325], ["Si", 1.0, 0.5, 0.3899], ["Si", 0.1667, 0.8333, 0.3899], ["Si", 0.0, 0.0, 0.3899], ["Si", 0.1667, 0.3333, 0.3899], ["Si", 0.3333, 0.6667, 0.3899], ["Si", 0.3333, 0.1667, 0.3899], ["Si", 0.5, 0.5, 0.3899], ["Si", 0.6667, 0.8333, 0.3899], ["Si", 0.5, 1.0, 0.3899], ["Si", 0.6667, 0.3333, 0.3899], ["Si", 0.8333, 0.6667, 0.3899], ["Si", 0.8333, 0.1667, 0.3899], ["C", 0.1667, 0.6667, 0.3757], ["C", 0.3333, 0.0, 0.3757], ["C", 0.1667, 0.1667, 0.3757], ["C", 0.3333, 0.5, 0.3757], ["C", 0.5, 0.8333, 0.3757], ["C", 0.5, 0.3333, 0.3757], ["C", 0.6667, 0.6667, 0.3757], ["C", 0.8333, 0.0, 0.3757], ["C", 0.6667, 0.1667, 0.3757], ["C", 0.8333, 0.5, 0.3757], ["C", 0.0, 0.8333, 0.3757], ["C", 0.0, 0.3333, 0.3757], ["H", 0.1667, 0.6667, 0.3517], ["H", 0.3333, 0.0, 0.3517], ["H", 0.1667, 0.1667, 0.3517], ["H", 0.3333, 0.5, 0.3517], ["H", 0.5, 0.8333, 0.3517], ["H", 0.5, 0.3333, 0.3517], ["H", 0.6667, 0.6667, 0.3517], ["H", 0.8333, 0.0, 0.3517], ["H", 0.6667, 0.1667, 0.3517], ["H", 0.8333, 0.5, 0.3517], ["H", 0.0, 0.8333, 0.3517], ["H", 0.0, 0.3333, 0.3517], ["Si", 0.0024, 0.503, 0.0005], ["Si", 0.1663, 0.8351, 0.0013], ["Si", 0.0004, 0.0057, 0.999], ["Si", 0.1674, 0.3341, 0.0076], ["Si", 0.332, 0.6698, 0.001], ["Si", 0.3465, 0.1658, 0.9976], ["Si", 0.4928, 0.4944, 0.9995], ["Si", 0.6706, 0.8373, 0.999], ["Si", 0.4983, 0.9971, 0.0005], ["Si", 0.68, 0.346, 0.9977], ["Si", 0.8294, 0.6691, 0.0001], ["Si", 0.8326, 0.1662, 0.0004], ["C", 0.1664, 0.6682, 0.0155], ["C", 0.3339, 0.0005, 0.0149], ["C", 0.1754, 0.169, 0.0121], ["C", 0.3328, 0.5022, 0.0148], ["C", 0.5024, 0.8338, 0.014], ["C", 0.5062, 0.3351, 0.0125], ["C", 0.6602, 0.6647, 0.0135], ["C", 0.8351, 0.0027, 0.0149], ["C", 0.6671, 0.1709, 0.0126], ["C", 0.8382, 0.5062, 0.0146], ["C", 0.9984, 0.8373, 0.0132], ["C", 0.9998, 0.3335, 0.0145], ["Si", 0.1664, 0.6673, 0.0572], ["Si", 0.3337, 0.0004, 0.0569], ["Si", 0.1685, 0.1663, 0.0567], ["Si", 0.3339, 0.501, 0.0577], ["Si", 0.5008, 0.8338, 0.0565], ["Si", 0.502, 0.3335, 0.0559], ["Si", 0.6653, 0.6661, 0.0563], ["Si", 0.8331, 0.9998, 0.0568], ["Si", 0.6664, 0.1676, 0.056], ["Si", 0.8339, 0.5013, 0.0567], ["Si", 0.999, 0.8337, 0.0563], ["Si", 0.9995, 0.3333, 0.0576], ["C", 0.1667, 0.5, 0.0707], ["C", 0.3333, 0.8333, 0.0707], ["C", 0.1667, 1.0, 0.0707], ["C", 0.3333, 0.3333, 0.0707], ["C", 0.5, 0.6667, 0.0707], ["C", 0.5, 0.1667, 0.0707], ["C", 0.6667, 0.5, 0.0707], ["C", 0.8333, 0.8333, 0.0707], ["C", 0.6667, 1.0, 0.0707], ["C", 0.8333, 0.3333, 0.0707], ["C", 0.0, 0.6667, 0.0707], ["C", 0.0, 0.1667, 0.0707], ["Si", 0.1667, 0.5, 0.1133], ["Si", 0.3333, 0.8333, 0.1133], ["Si", 0.1667, 1.0, 0.1133], ["Si", 0.3333, 0.3333, 0.1133], ["Si", 0.5, 0.6667, 0.1133], ["Si", 0.5, 0.1667, 0.1133], ["Si", 0.6667, 0.5, 0.1133], ["Si", 0.8333, 0.8333, 0.1133], ["Si", 0.6667, 1.0, 0.1133], ["Si", 0.8333, 0.3333, 0.1133], ["Si", 0.0, 0.6667, 0.1133], ["Si", 0.0, 0.1667, 0.1133], ["C", 0.1667, 0.6667, 0.1275], ["C", 0.3333, 0.0, 0.1275], ["C", 0.1667, 0.1667, 0.1275], ["C", 0.3333, 0.5, 0.1275], ["C", 0.5, 0.8333, 0.1275], ["C", 0.5, 0.3333, 0.1275], ["C", 0.6667, 0.6667, 0.1275], ["C", 0.8333, 0.0, 0.1275], ["C", 0.6667, 0.1667, 0.1275], ["C", 0.8333, 0.5, 0.1275], ["C", 0.0, 0.8333, 0.1275], ["C", 0.0, 0.3333, 0.1275], ["Si", 0.1667, 0.6667, 0.1699], ["Si", 0.3333, 0.0, 0.1699], ["Si", 0.1667, 0.1667, 0.1699], ["Si", 0.3333, 0.5, 0.1699], ["Si", 0.5, 0.8333, 0.1699], ["Si", 0.5, 0.3333, 0.1699], ["Si", 0.6667, 0.6667, 0.1699], ["Si", 0.8333, 0.0, 0.1699], ["Si", 0.6667, 0.1667, 0.1699], ["Si", 0.8333, 0.5, 0.1699], ["Si", 0.0, 0.8333, 0.1699], ["Si", 0.0, 0.3333, 0.1699], ["C", 1.0, 0.5, 0.184], ["C", 0.1667, 0.8333, 0.184], ["C", 0.0, 0.0, 0.184], ["C", 0.1667, 0.3333, 0.184], ["C", 0.3333, 0.6667, 0.184], ["C", 0.3333, 0.1667, 0.184], ["C", 0.5, 0.5, 0.184], ["C", 0.6667, 0.8333, 0.184], ["C", 0.5, 1.0, 0.184], ["C", 0.6667, 0.3333, 0.184], ["C", 0.8333, 0.6667, 0.184], ["C", 0.8333, 0.1667, 0.184], ["Si", 1.0, 0.5, 0.2266], ["Si", 0.1667, 0.8333, 0.2266], ["Si", 0.0, 0.0, 0.2266], ["Si", 0.1667, 0.3333, 0.2266], ["Si", 0.3333, 0.6667, 0.2266], ["Si", 0.3333, 0.1667, 0.2266], ["Si", 0.5, 0.5, 0.2266], ["Si", 0.6667, 0.8333, 0.2266], ["Si", 0.5, 1.0, 0.2266], ["Si", 0.6667, 0.3333, 0.2266], ["Si", 0.8333, 0.6667, 0.2266], ["Si", 0.8333, 0.1667, 0.2266], ["C", 0.1667, 0.6667, 0.2408], ["C", 0.3333, 0.0, 0.2408], ["C", 0.1667, 0.1667, 0.2408], ["C", 0.3333, 0.5, 0.2408], ["C", 0.5, 0.8333, 0.2408], ["C", 0.5, 0.3333, 0.2408], ["C", 0.6667, 0.6667, 0.2408], ["C", 0.8333, 0.0, 0.2408], ["C", 0.6667, 0.1667, 0.2408], ["C", 0.8333, 0.5, 0.2408], ["C", 0.0, 0.8333, 0.2408], ["C", 0.0, 0.3333, 0.2408], ["H", 0.1667, 0.6667, 0.2648], ["H", 0.3333, 0.0, 0.2648], ["H", 0.1667, 0.1667, 0.2648], ["H", 0.3333, 0.5, 0.2648], ["H", 0.5, 0.8333, 0.2648], ["H", 0.5, 0.3333, 0.2648], ["H", 0.6667, 0.6667, 0.2648], ["H", 0.8333, 0.0, 0.2648], ["H", 0.6667, 0.1667, 0.2648], ["H", 0.8333, 0.5, 0.2648], ["H", 0.0, 0.8333, 0.2648], ["H", 0.0, 0.3333, 0.2648], ["O", 0.5275, 0.0367, 0.6533], ["N", 0.6147, 0.9305, 0.8072], ["O", 0.4346, 0.2658, 0.7504], ["O", 0.0855, 0.9279, 0.7462], ["O", 0.3427, 0.9834, 0.9121], ["N", 0.9056, 0.7836, 0.8631], ["Ti", 0.7755, 0.6333, 0.6912], ["Si", 0.4437, 0.0736, 0.9402], ["O", 0.0039, 0.8434, 0.8019], ["Ti", 0.5938, 0.2678, 0.7336], ["O", 0.9224, 0.8448, 0.6917], ["N", 0.6996, 0.8551, 0.9608], ["Si", 0.2285, 0.4152, 0.8796], ["O", 0.0314, 0.6233, 0.7592], ["N", 0.0043, 0.4979, 0.9622], ["N", 0.6898, 0.7338, 0.8064], ["O", 0.8343, 0.3876, 0.9062], ["Si", 0.3783, 0.993, 0.8757], ["O", 0.2743, 0.0514, 0.8627], ["Ti", 0.8446, 0.7179, 0.8233], ["O", 0.3201, 0.1825, 0.6538], ["O", 0.8154, 0.0871, 0.9029], ["O", 0.0531, 0.6111, 0.8631], ["Si", 0.4189, 0.4725, 0.9285], ["O", 0.2296, 0.6867, 0.9092], ["Si", 0.6228, 0.8354, 0.7156], ["O", 0.4637, 0.3776, 0.9067], ["O", 0.1968, 0.5255, 0.7614], ["O", 0.7144, 0.8489, 0.6514], ["O", 0.5318, 0.6401, 0.9215], ["Si", 0.3839, 0.2941, 0.7826], ["O", 0.6002, 0.1671, 0.9243], ["O", 0.7985, 0.5266, 0.8225], ["O", 0.3062, 0.9697, 0.708], ["O", 0.8564, 0.8796, 0.9141], ["O", 0.8292, 0.2152, 0.8442], ["N", 0.5572, 0.0802, 0.8669], ["O", 0.496, 0.873, 0.7073], ["O", 0.8341, 0.6974, 0.757], ["O", 0.2794, 0.1555, 0.804], ["Ti", 0.8564, 0.9413, 0.8727], ["Si", 0.6388, 0.3797, 0.822], ["O", 0.3199, 0.8345, 0.86], ["O", 0.988, 0.0358, 0.6525], ["O", 0.6724, 0.3235, 0.6502], ["Ti", 0.1649, 0.6755, 0.9458], ["O", 0.0044, 0.0348, 0.963], ["Si", 0.5745, 0.4708, 0.8795], ["O", 0.1688, 0.6361, 0.7062], ["O", 0.8039, 0.6635, 0.9638], ["O", 0.4823, 0.4953, 0.6538], ["O", 0.604, 0.4432, 0.7007], ["O", 0.3092, 0.6644, 0.6541], ["Si", 0.998, 0.2554, 0.842], ["Ti", 0.5414, 0.7136, 0.8319], ["O", 0.4786, 0.9797, 0.9643], ["Ti", 0.1283, 0.9546, 0.7076], ["Si", 0.8724, 0.5726, 0.747], ["O", 0.7471, 0.4095, 0.7548], ["Si", 0.2369, 0.4708, 0.7922], ["O", 0.778, 0.9743, 0.7027], ["O", 0.8382, 0.168, 0.964], ["O", 0.7169, 0.3819, 0.9612], ["O", 0.8093, 0.1732, 0.6525], ["O", 0.2893, 0.369, 0.7767], ["O", 0.5247, 0.4039, 0.8027], ["Si", 0.4149, 0.9357, 0.7288], ["O", 0.6789, 0.865, 0.8614], ["Ti", 0.8466, 0.0246, 0.9419], ["O", 0.3684, 0.6056, 0.8098], ["Ti", 0.2027, 0.1424, 0.8412], ["O", 0.3752, 0.1545, 0.9611], ["N", 0.6163, 0.6842, 0.7011], ["O", 0.022, 0.519, 0.6536], ["O", 0.8931, 0.5865, 0.7106], ["O", 0.8708, 0.9588, 0.7721], ["Si", 0.6704, 0.1847, 0.6663], ["O", 0.3131, 0.66, 0.9649], ["O", 0.6285, 0.2338, 0.8092], ["O", 0.2818, 0.3225, 0.8596], ["O", 0.2565, 0.4209, 0.9162], ["O", 0.1716, 0.8323, 0.9648], ["Ti", 0.6445, 0.0904, 0.8286], ["O", 0.3096, 0.8061, 0.7515], ["Si", 0.8498, 0.9339, 0.6749], ["Ti", 0.2369, 0.2643, 0.6774], ["O", 0.5477, 0.5759, 0.8577], ["O", 0.444, 0.4559, 0.964], ["O", 0.338, 0.4151, 0.7029], ["O", 0.095, 0.3653, 0.8142], ["O", 0.6699, 0.2161, 0.701], ["Si", 0.8638, 0.4675, 0.939], ["O", 0.9642, 0.6394, 0.9233], ["O", 0.808, 0.6347, 0.6518], ["O", 0.5983, 0.3605, 0.8583], ["O", 0.5255, 0.0801, 0.747], ["N", 0.004, 0.0967, 0.8458], ["Si", 0.2193, 0.6746, 0.8732], ["O", 0.0572, 0.3419, 0.8741], ["O", 0.1548, 0.3335, 0.652], ["O", 0.6148, 0.8227, 0.7517], ["O", 0.1595, 0.8001, 0.6567], ["Si", 0.1791, 0.6462, 0.7438], ["Ti", 0.7188, 0.1885, 0.8934], ["Si", 0.6987, 0.8721, 0.7835], ["O", 0.1358, 0.1234, 0.7045], ["Si", 0.5012, 0.5128, 0.6913], ["O", 0.2967, 0.5793, 0.8663], ["Ti", 0.91, 0.6287, 0.8829], ["Si", 0.9507, 0.8633, 0.7692], ["O", 0.721, 0.5705, 0.8996], ["Ti", 0.7209, 0.7206, 0.9339], ["Si", 0.1645, 0.6532, 0.67]]}, "structure_after_r2scan": {"lattice_angstrom": [[9.228, 5.328, 0.0], [-9.228, 5.328, 0.0], [0.0, 0.0, 44.451]], "sites_fractional": [["Si", 0.0009, 0.5004, 0.6165], ["Si", 0.1638, 0.8273, 0.619], ["Si", 0.9973, 0.0052, 0.6161], ["Si", 0.1628, 0.3328, 0.6157], ["Si", 0.3308, 0.6655, 0.6169], ["Si", 0.3312, 0.168, 0.6171], ["Si", 0.4968, 0.4993, 0.6169], ["Si", 0.6738, 0.8348, 0.616], ["Si", 0.5019, 0.0029, 0.6167], ["Si", 0.6664, 0.3323, 0.6144], ["Si", 0.8273, 0.6597, 0.6159], ["Si", 0.8287, 0.1672, 0.6156], ["C", 0.1662, 0.6673, 0.6019], ["C", 0.3299, 0.9977, 0.6047], ["C", 0.1656, 0.1669, 0.602], ["C", 0.3312, 0.5, 0.6026], ["C", 0.5015, 0.8331, 0.6044], ["C", 0.4984, 0.3335, 0.6026], ["C", 0.6638, 0.6644, 0.602], ["C", 0.8331, 0.0032, 0.6012], ["C", 0.6642, 0.1656, 0.6002], ["C", 0.8345, 0.4989, 0.6017], ["C", 0.9982, 0.8334, 0.605], ["C", 0.9971, 0.333, 0.6024], ["Si", 0.1665, 0.667, 0.5599], ["Si", 0.3323, 0.9992, 0.5608], ["Si", 0.1664, 0.1666, 0.5598], ["Si", 0.333, 0.5001, 0.5601], ["Si", 0.5004, 0.8332, 0.5606], ["Si", 0.4994, 0.3333, 0.56], ["Si", 0.6657, 0.6658, 0.5598], ["Si", 0.8333, 0.0009, 0.5594], ["Si", 0.6663, 0.1662, 0.5591], ["Si", 0.8339, 0.4997, 0.5596], ["Si", 0.0001, 0.8333, 0.5608], ["Si", 0.9992, 0.3332, 0.5599], ["C", 0.1667, 0.5, 0.5458], ["C", 0.3333, 0.8333, 0.5458], ["C", 0.1667, 1.0, 0.5458], ["C", 0.3333, 0.3333, 0.5458], ["C", 0.5, 0.6667, 0.5458], ["C", 0.5, 0.1667, 0.5458], ["C", 0.6667, 0.5, 0.5458], ["C", 0.8333, 0.8333, 0.5458], ["C", 0.6667, 1.0, 0.5458], ["C", 0.8333, 0.3333, 0.5458], ["C", 0.0, 0.6667, 0.5458], ["C", 0.0, 0.1667, 0.5458], ["Si", 0.1667, 0.5, 0.5032], ["Si", 0.3333, 0.8333, 0.5032], ["Si", 0.1667, 1.0, 0.5032], ["Si", 0.3333, 0.3333, 0.5032], ["Si", 0.5, 0.6667, 0.5032], ["Si", 0.5, 0.1667, 0.5032], ["Si", 0.6667, 0.5, 0.5032], ["Si", 0.8333, 0.8333, 0.5032], ["Si", 0.6667, 1.0, 0.5032], ["Si", 0.8333, 0.3333, 0.5032], ["Si", 0.0, 0.6667, 0.5032], ["Si", 0.0, 0.1667, 0.5032], ["C", 0.1667, 0.6667, 0.489], ["C", 0.3333, 0.0, 0.489], ["C", 0.1667, 0.1667, 0.489], ["C", 0.3333, 0.5, 0.489], ["C", 0.5, 0.8333, 0.489], ["C", 0.5, 0.3333, 0.489], ["C", 0.6667, 0.6667, 0.489], ["C", 0.8333, 0.0, 0.489], ["C", 0.6667, 0.1667, 0.489], ["C", 0.8333, 0.5, 0.489], ["C", 0.0, 0.8333, 0.489], ["C", 0.0, 0.3333, 0.489], ["Si", 0.1667, 0.6667, 0.4466], ["Si", 0.3333, 0.0, 0.4466], ["Si", 0.1667, 0.1667, 0.4466], ["Si", 0.3333, 0.5, 0.4466], ["Si", 0.5, 0.8333, 0.4466], ["Si", 0.5, 0.3333, 0.4466], ["Si", 0.6667, 0.6667, 0.4466], ["Si", 0.8333, 0.0, 0.4466], ["Si", 0.6667, 0.1667, 0.4466], ["Si", 0.8333, 0.5, 0.4466], ["Si", 0.0, 0.8333, 0.4466], ["Si", 0.0, 0.3333, 0.4466], ["C", 1.0, 0.5, 0.4325], ["C", 0.1667, 0.8333, 0.4325], ["C", 0.0, 0.0, 0.4325], ["C", 0.1667, 0.3333, 0.4325], ["C", 0.3333, 0.6667, 0.4325], ["C", 0.3333, 0.1667, 0.4325], ["C", 0.5, 0.5, 0.4325], ["C", 0.6667, 0.8333, 0.4325], ["C", 0.5, 1.0, 0.4325], ["C", 0.6667, 0.3333, 0.4325], ["C", 0.8333, 0.6667, 0.4325], ["C", 0.8333, 0.1667, 0.4325], ["Si", 1.0, 0.5, 0.3899], ["Si", 0.1667, 0.8333, 0.3899], ["Si", 0.0, 0.0, 0.3899], ["Si", 0.1667, 0.3333, 0.3899], ["Si", 0.3333, 0.6667, 0.3899], ["Si", 0.3333, 0.1667, 0.3899], ["Si", 0.5, 0.5, 0.3899], ["Si", 0.6667, 0.8333, 0.3899], ["Si", 0.5, 1.0, 0.3899], ["Si", 0.6667, 0.3333, 0.3899], ["Si", 0.8333, 0.6667, 0.3899], ["Si", 0.8333, 0.1667, 0.3899], ["C", 0.1667, 0.6667, 0.3757], ["C", 0.3333, 0.0, 0.3757], ["C", 0.1667, 0.1667, 0.3757], ["C", 0.3333, 0.5, 0.3757], ["C", 0.5, 0.8333, 0.3757], ["C", 0.5, 0.3333, 0.3757], ["C", 0.6667, 0.6667, 0.3757], ["C", 0.8333, 0.0, 0.3757], ["C", 0.6667, 0.1667, 0.3757], ["C", 0.8333, 0.5, 0.3757], ["C", 0.0, 0.8333, 0.3757], ["C", 0.0, 0.3333, 0.3757], ["H", 0.1667, 0.6667, 0.3517], ["H", 0.3333, 0.0, 0.3517], ["H", 0.1667, 0.1667, 0.3517], ["H", 0.3333, 0.5, 0.3517], ["H", 0.5, 0.8333, 0.3517], ["H", 0.5, 0.3333, 0.3517], ["H", 0.6667, 0.6667, 0.3517], ["H", 0.8333, 0.0, 0.3517], ["H", 0.6667, 0.1667, 0.3517], ["H", 0.8333, 0.5, 0.3517], ["H", 0.0, 0.8333, 0.3517], ["H", 0.0, 0.3333, 0.3517], ["Si", 0.0028, 0.5015, 0.0007], ["Si", 0.1666, 0.8334, 0.0009], ["Si", 0.0005, 0.0043, 0.9985], ["Si", 0.1675, 0.3327, 0.0071], ["Si", 0.3324, 0.6682, 0.0009], ["Si", 0.3443, 0.1628, 0.9974], ["Si", 0.4922, 0.4913, 0.9993], ["Si", 0.6709, 0.8348, 0.9986], ["Si", 0.4992, 0.9968, 0.0004], ["Si", 0.6796, 0.3426, 0.998], ["Si", 0.8292, 0.6662, 0.9995], ["Si", 0.8322, 0.1637, 0.0005], ["C", 0.1671, 0.6671, 0.0155], ["C", 0.334, 0.9987, 0.0148], ["C", 0.1748, 0.1674, 0.0121], ["C", 0.3331, 0.5005, 0.0149], ["C", 0.5029, 0.8328, 0.0137], ["C", 0.5055, 0.3324, 0.0124], ["C", 0.6604, 0.6624, 0.0132], ["C", 0.835, 0.0003, 0.015], ["C", 0.6673, 0.169, 0.013], ["C", 0.8378, 0.5043, 0.0147], ["C", 0.9984, 0.8353, 0.0128], ["C", 1.0, 0.3317, 0.0146], ["Si", 0.1664, 0.6671, 0.0571], ["Si", 0.3337, 0.0001, 0.0567], ["Si", 0.1684, 0.1661, 0.0566], ["Si", 0.3338, 0.5007, 0.0576], ["Si", 0.5008, 0.8335, 0.0563], ["Si", 0.5019, 0.3328, 0.0557], ["Si", 0.6652, 0.6657, 0.056], ["Si", 0.8329, 0.9991, 0.0566], ["Si", 0.6663, 0.1671, 0.056], ["Si", 0.834, 0.5012, 0.0566], ["Si", 0.9989, 0.8333, 0.0559], ["Si", 0.9996, 0.333, 0.0575], ["C", 0.1667, 0.5, 0.0707], ["C", 0.3333, 0.8333, 0.0707], ["C", 0.1667, 1.0, 0.0707], ["C", 0.3333, 0.3333, 0.0707], ["C", 0.5, 0.6667, 0.0707], ["C", 0.5, 0.1667, 0.0707], ["C", 0.6667, 0.5, 0.0707], ["C", 0.8333, 0.8333, 0.0707], ["C", 0.6667, 1.0, 0.0707], ["C", 0.8333, 0.3333, 0.0707], ["C", 0.0, 0.6667, 0.0707], ["C", 0.0, 0.1667, 0.0707], ["Si", 0.1667, 0.5, 0.1133], ["Si", 0.3333, 0.8333, 0.1133], ["Si", 0.1667, 1.0, 0.1133], ["Si", 0.3333, 0.3333, 0.1133], ["Si", 0.5, 0.6667, 0.1133], ["Si", 0.5, 0.1667, 0.1133], ["Si", 0.6667, 0.5, 0.1133], ["Si", 0.8333, 0.8333, 0.1133], ["Si", 0.6667, 1.0, 0.1133], ["Si", 0.8333, 0.3333, 0.1133], ["Si", 0.0, 0.6667, 0.1133], ["Si", 0.0, 0.1667, 0.1133], ["C", 0.1667, 0.6667, 0.1275], ["C", 0.3333, 0.0, 0.1275], ["C", 0.1667, 0.1667, 0.1275], ["C", 0.3333, 0.5, 0.1275], ["C", 0.5, 0.8333, 0.1275], ["C", 0.5, 0.3333, 0.1275], ["C", 0.6667, 0.6667, 0.1275], ["C", 0.8333, 0.0, 0.1275], ["C", 0.6667, 0.1667, 0.1275], ["C", 0.8333, 0.5, 0.1275], ["C", 0.0, 0.8333, 0.1275], ["C", 0.0, 0.3333, 0.1275], ["Si", 0.1667, 0.6667, 0.1699], ["Si", 0.3333, 0.0, 0.1699], ["Si", 0.1667, 0.1667, 0.1699], ["Si", 0.3333, 0.5, 0.1699], ["Si", 0.5, 0.8333, 0.1699], ["Si", 0.5, 0.3333, 0.1699], ["Si", 0.6667, 0.6667, 0.1699], ["Si", 0.8333, 0.0, 0.1699], ["Si", 0.6667, 0.1667, 0.1699], ["Si", 0.8333, 0.5, 0.1699], ["Si", 0.0, 0.8333, 0.1699], ["Si", 0.0, 0.3333, 0.1699], ["C", 1.0, 0.5, 0.184], ["C", 0.1667, 0.8333, 0.184], ["C", 0.0, 0.0, 0.184], ["C", 0.1667, 0.3333, 0.184], ["C", 0.3333, 0.6667, 0.184], ["C", 0.3333, 0.1667, 0.184], ["C", 0.5, 0.5, 0.184], ["C", 0.6667, 0.8333, 0.184], ["C", 0.5, 1.0, 0.184], ["C", 0.6667, 0.3333, 0.184], ["C", 0.8333, 0.6667, 0.184], ["C", 0.8333, 0.1667, 0.184], ["Si", 1.0, 0.5, 0.2266], ["Si", 0.1667, 0.8333, 0.2266], ["Si", 0.0, 0.0, 0.2266], ["Si", 0.1667, 0.3333, 0.2266], ["Si", 0.3333, 0.6667, 0.2266], ["Si", 0.3333, 0.1667, 0.2266], ["Si", 0.5, 0.5, 0.2266], ["Si", 0.6667, 0.8333, 0.2266], ["Si", 0.5, 1.0, 0.2266], ["Si", 0.6667, 0.3333, 0.2266], ["Si", 0.8333, 0.6667, 0.2266], ["Si", 0.8333, 0.1667, 0.2266], ["C", 0.1667, 0.6667, 0.2408], ["C", 0.3333, 0.0, 0.2408], ["C", 0.1667, 0.1667, 0.2408], ["C", 0.3333, 0.5, 0.2408], ["C", 0.5, 0.8333, 0.2408], ["C", 0.5, 0.3333, 0.2408], ["C", 0.6667, 0.6667, 0.2408], ["C", 0.8333, 0.0, 0.2408], ["C", 0.6667, 0.1667, 0.2408], ["C", 0.8333, 0.5, 0.2408], ["C", 0.0, 0.8333, 0.2408], ["C", 0.0, 0.3333, 0.2408], ["H", 0.1667, 0.6667, 0.2648], ["H", 0.3333, 0.0, 0.2648], ["H", 0.1667, 0.1667, 0.2648], ["H", 0.3333, 0.5, 0.2648], ["H", 0.5, 0.8333, 0.2648], ["H", 0.5, 0.3333, 0.2648], ["H", 0.6667, 0.6667, 0.2648], ["H", 0.8333, 0.0, 0.2648], ["H", 0.6667, 0.1667, 0.2648], ["H", 0.8333, 0.5, 0.2648], ["H", 0.0, 0.8333, 0.2648], ["H", 0.0, 0.3333, 0.2648], ["O", 0.5242, 0.0306, 0.6531], ["N", 0.6171, 0.9026, 0.8078], ["O", 0.4357, 0.2425, 0.7512], ["O", 0.086, 0.9022, 0.7449], ["O", 0.339, 0.9588, 0.913], ["N", 0.8994, 0.7491, 0.8609], ["Ti", 0.7779, 0.6189, 0.6915], ["Si", 0.4366, 0.0666, 0.9399], ["O", 0.9985, 0.8067, 0.7997], ["Ti", 0.5935, 0.2393, 0.7359], ["O", 0.9242, 0.8327, 0.6916], ["N", 0.6997, 0.8484, 0.9603], ["Si", 0.226, 0.3919, 0.8794], ["O", 0.0306, 0.6033, 0.7583], ["N", 0.0065, 0.4988, 0.9625], ["N", 0.6905, 0.7071, 0.8051], ["O", 0.837, 0.3877, 0.9066], ["Si", 0.3754, 0.9693, 0.8763], ["O", 0.272, 0.0278, 0.8633], ["Ti", 0.8407, 0.6811, 0.8211], ["O", 0.3188, 0.1771, 0.654], ["O", 0.7962, 0.0849, 0.906], ["O", 0.0507, 0.5872, 0.8624], ["Si", 0.4194, 0.4618, 0.9282], ["O", 0.2219, 0.6587, 0.9087], ["Si", 0.6267, 0.8245, 0.7154], ["O", 0.4661, 0.3661, 0.9072], ["O", 0.1973, 0.5066, 0.7612], ["O", 0.7156, 0.8441, 0.6515], ["O", 0.5318, 0.6296, 0.9209], ["Si", 0.3817, 0.27, 0.7832], ["O", 0.5852, 0.1737, 0.9226], ["O", 0.7967, 0.4913, 0.8205], ["O", 0.3139, 0.9602, 0.7088], ["O", 0.857, 0.8767, 0.9128], ["O", 0.8292, 0.1924, 0.8427], ["N", 0.5542, 0.0563, 0.8677], ["O", 0.4979, 0.8588, 0.707], ["O", 0.8306, 0.673, 0.7538], ["O", 0.2718, 0.1294, 0.8034], ["Ti", 0.8596, 0.9031, 0.8697], ["Si", 0.6363, 0.3485, 0.8231], ["O", 0.3174, 0.8119, 0.8603], ["O", 0.9888, 0.0271, 0.6531], ["O", 0.6714, 0.3174, 0.6506], ["Ti", 0.1685, 0.6732, 0.9452], ["O", 0.0048, 0.0336, 0.9626], ["Si", 0.5803, 0.4564, 0.8803], ["O", 0.1709, 0.6256, 0.7059], ["O", 0.8029, 0.6544, 0.9632], ["O", 0.4826, 0.4931, 0.6533], ["O", 0.6061, 0.4367, 0.6994], ["O", 0.3096, 0.6609, 0.6538], ["Si", 0.9976, 0.2313, 0.8415], ["Ti", 0.5452, 0.6924, 0.8312], ["O", 0.4846, 0.9838, 0.9641], ["Ti", 0.1326, 0.9402, 0.7065], ["Si", 0.872, 0.5477, 0.7454], ["O", 0.7502, 0.3865, 0.755], ["Si", 0.2387, 0.451, 0.7919], ["O", 0.7822, 0.9643, 0.7032], ["O", 0.8358, 0.1627, 0.9643], ["O", 0.7183, 0.3758, 0.9616], ["O", 0.8068, 0.1673, 0.6525], ["O", 0.2947, 0.3521, 0.7765], ["O", 0.5189, 0.3723, 0.805], ["Si", 0.4161, 0.9171, 0.7292], ["O", 0.6798, 0.8427, 0.8613], ["Ti", 0.8434, 0.0205, 0.9414], ["O", 0.37, 0.5855, 0.8097], ["Ti", 0.2042, 0.1218, 0.8414], ["O", 0.3666, 0.1462, 0.9608], ["N", 0.6202, 0.6756, 0.7006], ["O", 0.0225, 0.5149, 0.6534], ["O", 0.8918, 0.5601, 0.709], ["O", 0.8728, 0.9339, 0.7717], ["Si", 0.667, 0.1766, 0.6661], ["O", 0.3141, 0.6569, 0.9649], ["O", 0.6186, 0.1992, 0.8105], ["O", 0.282, 0.3003, 0.8599], ["O", 0.2559, 0.4037, 0.9159], ["O", 0.1731, 0.8296, 0.9645], ["Ti", 0.6436, 0.0605, 0.8297], ["O", 0.3104, 0.7873, 0.7517], ["Si", 0.8508, 0.9217, 0.6752], ["Ti", 0.233, 0.2531, 0.678], ["O", 0.5508, 0.5537, 0.8571], ["O", 0.4402, 0.4487, 0.9641], ["O", 0.341, 0.4049, 0.7026], ["O", 0.0974, 0.3425, 0.814], ["O", 0.6622, 0.1985, 0.7012], ["Si", 0.8647, 0.4655, 0.9397], ["O", 0.9681, 0.6369, 0.923], ["O", 0.8064, 0.6289, 0.6517], ["O", 0.6124, 0.3455, 0.8605], ["O", 0.5309, 0.0554, 0.749], ["N", 0.0044, 0.0722, 0.8456], ["Si", 0.217, 0.6506, 0.8727], ["O", 0.0543, 0.3159, 0.8739], ["O", 0.1539, 0.3255, 0.6524], ["O", 0.6156, 0.8077, 0.7515], ["O", 0.1593, 0.7958, 0.657], ["Si", 0.18, 0.6281, 0.7436], ["Ti", 0.7088, 0.1834, 0.8941], ["Si", 0.701, 0.8486, 0.783], ["O", 0.1386, 0.108, 0.7051], ["Si", 0.5035, 0.506, 0.6903], ["O", 0.2932, 0.5551, 0.8657], ["Ti", 0.9097, 0.6013, 0.8835], ["Si", 0.9493, 0.836, 0.7673], ["O", 0.7227, 0.5617, 0.9011], ["Ti", 0.722, 0.7153, 0.933], ["Si", 0.165, 0.6475, 0.6698]]}, "definitions": "The barrier for holes is the channel's valence edge less the insulator's, and that for electrons is the insulator's conduction edge less the channel's. By our own rule, the glass's valence edge passes over one filled level for every 20 anions, which in oxides usually puts it 0.2 to 0.7 eV under the highest, and with nitrogen can put it further. Its conduction edge passes over up to as many empty levels that are spread over fewer than ten atoms.", "run_times": ["r²SCAN and HSE06 on the channel's crystal (8 atoms): 8 s on 16 vCPUs (Intel Xeon).", "melt, quench and vibrations of the glass with PET-MAD, 6 runs (116 atoms): 1,697 to 2,317 s each on 4 vCPUs (AMD EPYC, Intel Xeon).", "r²SCAN relaxation of the glass in the DFT code, 6 runs (116 atoms): 208 to 825 s each on 16 vCPUs (AMD EPYC, Intel Xeon).", "levels of the glass in the DFT code, once with HSE06 and twice with dielectric-dependent PBE0, 6 runs (116 atoms): 332 to 835 s each on 16 vCPUs (AMD EPYC, Intel Xeon).", "melt and quench of the insulator on the channel with PET-MAD, 10 runs (281 atoms): 696 to 1,962 s each on 16 vCPUs (AMD EPYC, Intel Xeon).", "r²SCAN relaxation of the stack in the DFT code, 10 runs (377 atoms): 299 to 570 s each on 16 vCPUs (Intel Xeon)."]}